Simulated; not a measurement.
{"material": "amorphous Si₆₂Ca₃₈ oxynitride with 22% N", "family": "silicate glasses and oxynitrides", "design": {"base": "Si", "second": "Ca", "second_percent": 38, "third": null, "third_percent": 0, "fourth": null, "fourth_percent": 0, "nitrogen": 22}, "nominal_atomic_percent": {"Ca": 15.45, "N": 13.05, "O": 46.29, "Si": 25.21}, "method": "The learned potential PET-MAD-S 1.6 cooled 6 melts of about 100 atoms (starting temperature 3800 to 4100 K) at 85 to 90 K/ps, with its pressure corrected to DFT's, to 45% of their starting temperature, and then to 300 K in a few ps. r²SCAN+rVV10 then relaxed each glass's atoms and volume at 0 K. Springs kept the hot anions from pairing. So fast a quench leaves more disorder than a real glass has, and the composition may really crystallise or unmix. VASP then calculated the cells in r²SCAN+rVV10 at one k-point, without spin. A learned potential proposes how the ions follow a strain or a field, and directions in which it slides are pinned. That can leave one cell's modulus a fifth too high. The moduli are Voigt's averages, an upper bound. Neighbours are counted within 1.32 times the cation's usual distance to its three nearest anions, and their means are over the cations. The mean bond length averages each kind of bond's median. The formation energy is from the elements' crystals and molecules, with no correction. The electrons' responses are plain r²SCAN's. The spectrum is of independent electrons on a finer mesh, with the empty bands raised by HSE06's shift. Tauc's line is fitted where α is 30,000 to 200,000 per cm, and no gap is given where it ends well below the cells' lowest transitions. The index is at 633 nm, from ε∞ in a finite field, with that spectrum's dispersion.", "check_against_measurements": {"summary": "Against measurements on dense films and bulk glasses of oxides and oxynitrides, this method's mean error, and its root-mean-square error in a change, were: density 1% low and 5% (45 cases); Young's modulus 18% low and 21% (29 cases); index 1% high and 3% (34 cases); dielectric constant κ 3% low and 37% (76 cases); Tauc gap 13% low and 23% (31 cases, and 1 with no value). Over amorphous materials of all sorts, they were 1% high and 2% for 50 bond lengths, and 1% high and 13% for 53 coordination numbers. No formation energy or thermal conductivity was compared.", "properties": {"density": {"bar": "met", "least_change_taken_as_resolved": "12%"}, "Young's modulus": {"bar": "missed, with an error in a change of 21% (23% among films), against a bar of 11% and 64% for predicting no change", "least_change_taken_as_resolved": "26%"}, "refractive index": {"bar": "missed, with an error in a change of 4.1% among films, against a bar of 3.5% and 19% for predicting no change", "least_change_taken_as_resolved": "7%"}, "dielectric constant κ": {"bar": "missed, with an error in a change of 37% (45% among films), against a bar of 15% and 90% for predicting no change", "least_change_taken_as_resolved": "45%"}, "Tauc gap": {"bar": "missed, with an error in a change of 23%, against a bar of 9% and 39% for predicting no change", "least_change_taken_as_resolved": "26%"}, "mean bond length": {"bar": "missed, with an error in a change of 2.7% among films, against a bar of 2% and 22% for predicting no change", "least_change_taken_as_resolved": "4%"}, "mean coordination number": {"bar": "missed, with an error in a change of 13% (15% among films), against a bar of 10% and 69% for predicting no change", "least_change_taken_as_resolved": "17%"}}}, "density_g_per_cm3": {"mean": 2.757, "standard_error": 0.028, "cells": 6}, "youngs_modulus_gpa": {"mean": 89.263, "standard_error": 3.88, "cells": 6}, "refractive_index": {"mean": 1.692, "standard_error": 0.01, "cells": 4}, "static_dielectric_constant": {"mean": 8.434, "standard_error": 0.156, "cells": 4}, "tauc_gap_ev": {"mean": 5.482, "standard_error": 0.127, "cells": 4}, "mean_coordination": {"mean": 4.779, "standard_error": 0.046, "cells": 6}, "mean_bond_length_angstrom": {"mean": 2.023, "standard_error": 0.012, "cells": 6}, "formation_energy_ev_per_atom": {"mean": -2.717, "standard_error": 0.014, "cells": 6}, "neighbours": {"Ca": {"N": {"number": 1.161, "median_distance_angstrom": 2.498}, "O": {"number": 4.882, "median_distance_angstrom": 2.398}}, "N": {"Ca": {"number": 1.385, "median_distance_angstrom": 2.498}, "Si": {"number": 2.244, "median_distance_angstrom": 1.694}}, "O": {"Ca": {"number": 1.633, "median_distance_angstrom": 2.398}, "Si": {"number": 1.543, "median_distance_angstrom": 1.641}}, "Si": {"N": {"number": 1.159, "median_distance_angstrom": 1.694}, "O": {"number": 2.841, "median_distance_angstrom": 1.641}}}, "spectrum": {"note": "Near and below the gap it includes the defect states that so fast a quench leaves.", "photon_energy_ev": [4.5, 5.0, 5.5, 6.0, 6.5, 7.0, 7.5, 8.0, 8.5], "epsilon_2": [0.001, 0.008, 0.044, 0.137, 0.322, 0.643, 1.065, 1.545, 1.978]}, "notes_on_the_results": {"remarks": ["HSE06's highest filled and lowest empty levels at Γ, which may be a defect's, lie 4.76, 4.51, 4.43, 4.46 eV apart in the cells. It puts the six levels on each side of the gap 1.03 eV further apart, on average, than r²SCAN does.", "Tauc's line is fitted to the cells' mean r²SCAN spectrum of independent electrons, raised by that much, where α is 30,000 to 200,000 cm⁻¹. α first reaches 10,000 cm⁻¹ at 5.70 eV and 100,000 cm⁻¹ at 6.90 eV.", "The cells' own indices are 1.721, 1.681, 1.682, 1.683, and those cells' mean density is 2.740 g/cm³."]}, "run_times": ["melt and quench on the learned potential PET-MAD-S 1.6 (with VASP's single points, to correct its pressure), 6 runs (96 to 106 atoms): 5,236 to 7,865 s each on 4 vCPUs (AMD EPYC).", "r²SCAN+rVV10 relaxation in VASP, 6 runs (96 to 106 atoms): 223 to 555 s each on 16 vCPUs (AMD EPYC, Intel Xeon).", "r²SCAN response to a field in VASP, 4 runs (96 to 106 atoms): 896 to 1,855 s each on 16 vCPUs (AMD EPYC).", "r²SCAN+rVV10 force constants in VASP, 4 runs (96 to 106 atoms): 468 to 879 s each on 16 vCPUs (AMD EPYC, Intel Xeon).", "r²SCAN+rVV10 elastic constants in VASP, 6 runs (96 to 106 atoms): 672 to 1,406 s each on 16 vCPUs (AMD EPYC, Intel Xeon).", "HSE06 levels in VASP, 4 runs (96 to 106 atoms): 94 to 235 s each on 16 vCPUs (AMD EPYC).", "r²SCAN optical spectrum in VASP, 4 runs (96 to 106 atoms): 429 to 978 s each on 16 vCPUs (AMD EPYC, Intel Xeon).", "r²SCAN response to a field in VASP (again, by damped steps, as the Born charges had missed their sum rule) (96 atoms): 2,996 s on 16 vCPUs (AMD EPYC)."]}